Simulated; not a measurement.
{"formula": "MnCr2S4", "space_group": "Fd-3m", "property": "lattice thermal conductivity", "of": {"temperature_K": 300}, "method": {"name": "the phonons' Boltzmann equation with three-phonon, four-phonon and isotope scattering but none by spins, and wave-like tunnelling between branches, on forces from r²SCAN", "program": "The DFT code, phono3py 4.13 and FourPhonon 1.3, with our own scripts for the force constants", "known_error": "In our test of r²SCAN near 300 K on 44 crystals that are bonded in three dimensions, it lay typically 13% above single crystals' measured values and 50% above polycrystals', and one in ten was off by a factor of 2. None of those was a metal or a magnet, or held hydrogen."}, "notes": ["The crystal is taken as perfectly ordered, and any mixing of its elements on one kind of site, as in a solid solution, would usually lower the conductivity, and greatly if their masses differ widely.", "The conductivity is a mean over directions, for the perfect lattice as it is at 0 K, whether or not that survives to this temperature.", "The force constants were fitted to the forces in 44 randomly displaced supercells, with Born charges found by perturbation theory with PBEsol+U, on the crystal as relaxed in that, with a U of 2.8 eV on Cr and 3.9 eV on Mn.", "The strongest bonds set the cubic forces' share, which says little of a loosely held atom.", "The carriers' medians are weighted by the heat that each mode carries, and that of the free path needn't be the product of the other two. These medians follow whichever modes still carry the heat, so more scattering can raise them.", "Branches are counted from the lowest at each wavevector.", "The phonons' mesh has 729 wavevectors, and a listed mode's share of the heat is that of all its equivalent wavevectors together. The modes nearest Γ also stand for the longer waves that the mesh misses, so their shares, and those of the lowest frequencies, depend on the mesh.", "Tunnelling between branches is in the conductivity, and is left out of the shares of the heat and of the medians.", "The grains' walls are taken to scatter every phonon.", "The heat capacity and the diffusivity too are the vibrations' alone.", "Wavevectors q are in the reciprocal axes of the conventional cell.", "The remaining notes are on the crystal's structure and ground state.", "r²SCAN can choose the wrong magnetic order, or give one to a crystal that really has none."], "caution": "The crystal's structure or ground state is in some doubt; see the notes after the results.", "structure": {"origin_choice": 2, "cell": {"a": 10.104}, "sites": [["Mn", "8a", 0.125, 0.125, 0.125], ["Cr", "16d", 0.5, 0.5, 0.5], ["S", "32e", 0.2612, 0.2612, 0.2612]], "relaxed_in": "r²SCAN", "starting_structure": "a measured one from the Crystallography Open Database"}, "values": {"conductivity_W_per_m_K": 18, "isotopically_pure_conductivity_W_per_m_K": 18, "conductivity_in_100_nm_grains_W_per_m_K": 8.1, "frequency_below_which_heat_is_carried_in_100_nm_grains_cm-1": {"50%": 86, "90%": 197}, "percent_of_heat_by_the_lowest_three_branches_in_100_nm_grains": 64, "lattice_thermal_diffusivity_mm2_per_s": 9.2, "isochoric_heat_capacity_MJ_per_m3_K": 1.98, "heat_carriers": {"median_free_path_nm": 130, "median_speed_km_per_s": 3.1, "median_lifetime_ps": 37, "percent_of_heat_capacity_that_carries_half_the_heat": 0.86}, "frequency_below_which_heat_is_carried_cm-1": {"50%": 63, "90%": 160}, "percent_of_heat_by_frequency_cm-1": {"0 to 20": 7, "20 to 40": 17, "40 to 60": 21, "60 to 80": 23, "80 to 100": 12, "100 to 120": 5, "120 to 140": 4, "140 to 160": 2, "160 to 180": 3, "180 to 200": 2, "over 200": 5}, "percent_of_heat_by_branch": {"1": 22, "2": 32, "3": 28, "4": 1, "5": 2, "6": 1, "7 to 42": 12}, "modes_that_carry_the_most_heat": [{"branch": 3, "at": "q = (1/9, 1/9, 1/9)", "equivalent_wavevectors": 8, "frequency_cm-1": 40, "speed_km_per_s": 6.2, "lifetime_ps": 130, "percent_of_heat": 8.7}, {"branch": 3, "at": "q = (1/3, 1/9, 1/9)", "equivalent_wavevectors": 24, "frequency_cm-1": 73, "speed_km_per_s": 5.7, "lifetime_ps": 37, "percent_of_heat": 4.4}, {"branch": 1, "at": "q = (1/9, 1/9, 1/9)", "equivalent_wavevectors": 8, "frequency_cm-1": 19, "speed_km_per_s": 3.0, "lifetime_ps": 230, "percent_of_heat": 3.5}, {"branch": 2, "at": "q = (1/9, 1/9, 1/9)", "equivalent_wavevectors": 8, "frequency_cm-1": 19, "speed_km_per_s": 3.0, "lifetime_ps": 230, "percent_of_heat": 3.5}, {"branch": 2, "at": "q = (1/3, 1/9, 1/9)", "equivalent_wavevectors": 24, "frequency_cm-1": 39, "speed_km_per_s": 3.1, "lifetime_ps": 96, "percent_of_heat": 3.5}, {"branch": 1, "at": "q = (2/9, 0, 0)", "equivalent_wavevectors": 6, "frequency_cm-1": 25, "speed_km_per_s": 3.4, "lifetime_ps": 220, "percent_of_heat": 3.1}, {"branch": 2, "at": "q = (2/9, 0, 0)", "equivalent_wavevectors": 6, "frequency_cm-1": 25, "speed_km_per_s": 3.4, "lifetime_ps": 220, "percent_of_heat": 3.1}, {"branch": 3, "at": "q = (2/9, 2/9, 0)", "equivalent_wavevectors": 12, "frequency_cm-1": 63, "speed_km_per_s": 5.8, "lifetime_ps": 45, "percent_of_heat": 3.1}], "heat_capacity_weighted_anharmonic_linewidth_percent_of_frequency": 0.57, "cubic_forces_at_classical_thermal_displacements_percent_of_harmonic": 16, "four_phonon_percent_of_heat_carrying_phonons_scattering": 5, "tunnelling_percent_of_conductivity": 2}, "ground_state": {"method": "r²SCAN", "program": "dft", "energy_above_hull_meV_per_atom": 0, "magnetic_order": "ferrimagnetic"}, "notes_on_the_results": {"notes": ["The forces are those of the ferrimagnetic state that was calculated, at 0 K. Its spins then have less symmetry than the crystal, so the fit averages the force constants over their domains, and misses the harmonic forces by 2.9%. Heat that the spins carry is left out, and so is their scattering of phonons. That scattering would lower the lattice's part, above all where the spins are disordered. In our test at 300 K, MnF₂, MnO and MnTe, and NiO and Fe₂O₃ with a U, came out at 0.7 to 1.4 times their measured conductivities, but Cr₂O₃ at 3.4 times.", "The conductivity would be 5% higher without four-phonon scattering, and 1% lower in the relaxation-time approximation.", "Our own correction for the longest sound waves, which phono3py's mesh samples poorly, gives 13% of the conductivity.", "Tunnelling isn't calculated again for the mean values without four-phonon scattering, with one isotope of each element and in grains, but is held at 0.31 W/(m K).", "By the fitted force constants, the lowest optical mode at Γ is 134 cm⁻¹, with 55% of its kinetic energy on Cr and 45% on S; and the lowest mode of the waves that double the cell, at L, is 69 cm⁻¹, moving the atoms mostly across the wavevector, with 45% of its kinetic energy on S, 39% on Cr and 16% on Mn.", "A separate calculation of its harmonic spectrum, by frozen waves, found no imaginary mode at its own wavevectors.", "The remaining notes are on the crystal's structure and ground state.", "Without a U, the gap in r²SCAN of a compound with moments on an open d shell can be several times too narrow."]}, "run_times": {"this_property": ["Drawing of randomly displaced supercells: 1 s on 4 vCPUs (AMD EPYC).", "r²SCAN single point, 48 runs (spin-polarised): from 19 s (42 atoms, 9 k-points) to 80 s (70 atoms, 16 k-points) on 16 vCPUs (AMD EPYC), summing to 31 min.", "PBEsol+U single point, 2 runs (14 atoms, spin-polarised): 11 s (4×4×4 k-mesh) and 21 s (6×6×6 k-mesh) on 4 vCPUs (AMD EPYC).", "PBEsol+U relaxation (14 atoms, 4×4×4 k-mesh, spin-polarised, 5 steps): 18 s on 4 vCPUs (AMD EPYC).", "PBEsol+U single point with band energies, 2 runs (14 atoms, 6×6×6 k-mesh, spin-polarised): 21 s (bands at 10 k-points) and 28 s (bands at 21 k-points) on 4 vCPUs (AMD EPYC).", "PBEsol+U DFPT permittivity and Born charges with their ground state (14 atoms, 5×5×5 k-mesh, 6×6×6 k-mesh for the field's response in a reduced basis, spin-polarised): 2.2 min on 16 vCPUs (AMD EPYC).", "phono3py and FourPhonon, phonon Boltzmann transport with three-phonon scattering and randomly sampled four-phonon processes, after a fit of force constants to given forces (14 atoms, 729 three-phonon q-points): 96 s on 16 vCPUs (AMD EPYC).", "Together these used 9.5 vCPU-hours."]}}